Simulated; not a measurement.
{"formula": "V4SiC3", "space_group": "P6_3/mmc", "property": "relaxed structure and formation energy", "method": {"name": "r²SCAN", "program": "dft", "known_error": "On alloys and other crystals with few anions or none in our tests, it missed measured formation enthalpies by 0.05 eV per atom and volumes by 1.5% on average. Its competing phases and elements may have used any of our builds. Put on one zero, their energies agreed within 0.13 meV per atom in nine of ten, but about one magnetic run in fifty ended in another state."}, "notes": ["A learned potential took the relaxation's first steps, and DFT finished it. No distortion of lower symmetry was looked for, except any that an order of spins or orbitals brings, so the crystal may be unstable against one.", "The hull is built from a list of measured and predicted phases of these elements, in the same method. Most of those were relaxed by a learned potential and then loosely by DFT, which in a few left the potential's cell as it was.", "In our tests the cohesive energies of 22 transition metals missed by 0.4 eV per atom on average, and a compound carries its elements' errors in proportion.", "The states at the Fermi level are averaged over about 0.1 eV.", "A label such as V1 counts that element's sites, in the structure's order.", "The formation energy is relative to bcc V, diamond Si and graphite.", "Our list of phases has no other structure of this formula, so none was compared."], "values": {"formation_energy_eV_per_atom": -0.564, "energy_above_hull_meV_per_atom": 66, "cohesive_energy_eV_per_atom": 6.34, "band_gap_eV": 0.0, "states_at_fermi_level_per_eV_per_atom": 0.71, "unenhanced_sommerfeld_coefficient_mJ_per_K2_per_mol_of_atoms": 1.68, "density_g_per_cm3": 5.52, "volume_Å3_per_atom": 10.08, "magnetic_order": "none", "dimensions_of_bonding": 3, "is_polar": false, "nearest_neighbours_Å": {"V–C": 2.0, "V–Si": 2.57}, "neighbours": {"V1": "3 C at 2.00 Å, 3 Si at 2.57 Å and 9 V (3 at 2.83 and 6 at 2.93 Å)", "V2": "6 C (3 at 2.07 and 3 at 2.08 Å) and 12 V (3 at 2.83, 6 at 2.93 and 3 at 2.97 Å) [VC₆ octahedron]", "Si": "6 V at 2.57 Å and 6 Si at 2.93 Å [anticuboctahedron]", "C1": "6 V at 2.08 Å", "C2": "6 V (3 at 2.00 and 3 at 2.07 Å)"}, "lowest_mixture_of_other_formulas": [{"formula": "V6C5", "space_group": "P3_112", "share_of_atoms": 0.688, "formation_energy_eV_per_atom": -0.662, "structure_is_from": "the Materials Project"}, {"formula": "V10Si6C", "space_group": "P-31m", "share_of_atoms": 0.212, "formation_energy_eV_per_atom": -0.683, "structure_is_by_analogy": true}, {"formula": "SiC", "space_group": "P6_3mc", "share_of_atoms": 0.1, "formation_energy_eV_per_atom": -0.3, "structure_is_from": "the Materials Project"}], "energy_above_that_mixture_meV_per_atom": 66}, "structure": {"cell": {"a": 2.926, "c": 21.752}, "sites": [["V", "4e", 0, 0, 0.1608], ["V", "4f", "1/3", "2/3", 0.0562], ["Si", "2c", "1/3", "2/3", 0.25], ["C", "2a", 0, 0, 0], ["C", "4f", "1/3", "2/3", 0.6116]], "relaxed_in": "r²SCAN", "before_relaxation": {"source": "a calculated one from the Open Quantum Materials Database", "space_group": "P6_3/mmc", "cell": {"a": 2.931, "c": 21.827}, "sites": [["V", "4e", 0, 0, 0.1607], ["V", "4f", "1/3", "2/3", 0.0562], ["Si", "2c", "1/3", "2/3", 0.25], ["C", "2a", 0, 0, 0], ["C", "4f", "1/3", "2/3", 0.6114]]}}, "notes_on_the_results": {"notes": ["Through its 3 C, V1 shares edges with 3 V, and corners with 9 V (V–C–V 94 to 177°). Through its 6 C, V2 shares edges with 12 V, and corners with 6 V (V–C–V 177 to 180°). That count leaves out Si.", "No lower state came from starting with parallel or opposed spins."]}, "run_times": {"relaxation_and_ground_state": ["The learned potential PET-OMat, first guess at the structure, which DFT may not use (16 atoms): 11 s on 4 vCPUs (AMD EPYC).", "r²SCAN single point, 11 runs: from 7 s (16 atoms, 288 k-points, light settings) to 5.3 min (32 atoms, 144 k-points, spin-polarised, light settings) on 4 vCPUs, summing to 8.6 min.", "r²SCAN relaxation (16 atoms, 338 k-points, 8 steps): 19 s on 4 vCPUs (Intel Xeon 6975P-C).", "r²SCAN single point with band energies (16 atoms, 338 k-points, bands at 122 k-points): 7 s on 16 vCPUs (AMD EPYC).", "Together these used 38 vCPU-minutes."]}}